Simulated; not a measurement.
{"formula": "Sr5Ag5Zn2", "space_group": "C2/m", "property": "Bader charges", "method": {"name": "r²SCAN, with Bader's analysis of the density", "program": "our DFT code", "known_error": "In our tests on over 100 crystals, our DFT code's and VASP's mean charges of an element differed by 0.01 e in the median, and by about 0.3 e at most, in perchlorates, where our DFT code's match a calculation with all the electrons."}, "notes": ["Sites are numbered by element in the order of the structure's list, and are given only where an element's atoms differ by 0.05 e or more.", "A Bader charge is not an oxidation state: in a salt it's usually smaller, and in an alloy it also counts how the atoms share the space.", "Our own script averages the atoms' charges, and gives any maximum of the density on a bond between two like atoms of a non-metal or metalloid to those atoms.", "Electrons between the atoms, as in an electride, count as an atom's unless the density has a maximum there."], "values": {"mean_charges_e": {"Sr": 1.32, "Ag": -1.13, "Zn": -0.48}, "charges_of_unlike_sites_e": {"Sr1": 1.36, "Sr2": 1.33, "Sr3": 1.3, "Ag1": -0.93, "Ag2": -1.01, "Ag3": -1.34}, "mean_basin_volumes_Å3": {"Sr": 22.1, "Ag": 37.0, "Zn": 25.0}}, "structure": {"cell": {"a": 16.442, "b": 4.449, "c": 12.515, "beta": 130.99}, "sites": [["Sr", "2a", 0, 0, 0], ["Sr", "4i", 0.106, 0, 0.4168], ["Sr", "4i", 0.2009, 0, 0.8254], ["Ag", "2d", 0, 0.5, 0.5], ["Ag", "4i", 0.2628, 0, 0.3305], ["Ag", "4i", 0.4466, 0, 0.1555], ["Zn", "4i", 0.3507, 0, 0.7381]], "relaxed_in": "r²SCAN", "starting_structure": "a calculated one from the Alexandria database"}, "ground_state": {"method": "r²SCAN", "program": "our DFT code", "energy_above_hull_meV_per_atom": 47, "magnetic_order": "none"}, "run_times": {"this_property": ["Our DFT code, r²SCAN single point with Bader charges (12 atoms, 300 k-points): 21 s on 16 vCPUs (AMD EPYC)."]}}